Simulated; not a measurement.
{"material": "amorphous SiO₂/largely crystalline HfO₂ with an oxide layer of 50% Na and 50% Zr", "family": "dipole layers between amorphous silica and largely crystalline hafnia", "design": {"dopant": "Zr", "codopant": "Na", "share": 50}, "added_cations_1e14_per_cm2": {"Na": 3.63, "Zr": 3.63}, "method": "Learned potentials made this structure. NEP89 quenched the two films, and PET-MAD relaxed them, and then, with every mass set to 25 u, melted the middle of the stack at 5000 K, held it at 3200 K for 4.5 ps, cooled it to 1400 K in 9 ps and then to 100 K, and relaxed it. r²SCAN at 500 eV (PAW, Γ point, dipole correction) then relaxed it for up to 12 steps, towards 0.12 eV/Å. Atoms tagged 0 stayed where the potentials put them, and those tagged 2 moved as one body. The undoped stacks' and crystalline oxides' values were calculated beforehand in the DFT code, with the same PAW files. A threshold shift is the vacuum step of a blank, which is the same stack with a layer of HfO₂, less this stack's.", "check_against_measurements": "This method missed its check: for six elements, differences between mean shifts were 0.32 V off, where 0.25 was allowed and predicting no change gives 0.44. That supports a large change's direction, and not its size. The other quantities are unchecked. No measured shift was compared for Na. No measured shift was compared for Zr.", "limits": "There is no silicon channel, gate metal or fixed charge, and the layer was put at the interface by hand. The potentials have no explicit long-range electrostatics. PET-MAD's energies favour large dipoles more than r²SCAN's do, so it probably exaggerates differences between layers. The slab's free faces can set its gap. The melt's height is fixed by an assumed volume for each oxide, which the added thickness mostly repeats.", "note": "This is one small glass. Its step scatters from glass to glass by 0.6 to 1.2 V, depending on the layer, so only the mean of many is a prediction. A state's shares are as the DFT code divides it among the atoms, and another division would give other shares.", "zero_of_the_shifts": "The blank only adds HfO₂ to HfO₂, which should shift nothing, yet its vacuum step lies 0.26 ± 0.05 V from that of the stack with no layer, for an unknown cause. So the zero of these shifts is unsure by about that much, and those from the blank were mostly more negative than the measured ones.", "threshold_shift_of_all_cells_V": {"mean": -0.966, "standard_error": 0.083, "cells": 127, "mean_from_the_stack_with_no_layer": -0.701}, "r2SCAN": {"vacuum_step_hafnia_less_silica_eV": -1.182, "slab_gap_eV": 3.556, "highest_filled_state_shares": {"Si": 0.05, "O": 0.94, "Hf": 0.0, "Zr": 0.0, "Na": 0.01}, "lowest_empty_state_shares": {"Si": 0.0, "O": 0.4, "Hf": 0.58, "Zr": 0.02, "Na": 0.0}, "threshold_shift_V": -0.085, "largest_force_left_eV_per_angstrom": 0.111, "dopants": {"Na": {"effective_coordination_number": 3.46, "oxygen_bond_angstrom": 2.314, "share_of_its_oxygens_on_Si": 0.73, "share_of_its_oxygens_on_Hf": 0.18}, "Zr": {"effective_coordination_number": 5.0, "oxygen_bond_angstrom": 2.079, "share_of_its_oxygens_on_Si": 0.39, "share_of_its_oxygens_on_Hf": 0.61}}, "Si_O_Si_bridges": 43, "oxygens_on_one_Si": 10, "O_O_bonds": 0}, "structure_from_the_learned_potentials": {"cell_angstrom": [10.5, 10.5, 29.0], "elements": "Si O Si O O O O O O Si O O Si O O O Si O O O Si O O O Si O O O O O Si O Si Si Si Si Si Si O O O O O Si Si O O O Si O O Si O Si Si O O Si O Si O O O O Si O O O O O Si O O O O Hf O O O O Hf O O Hf O Hf Hf O O O O O Hf O Hf O Hf O Hf Hf Hf O Hf O Hf O Hf O Hf O O Hf O O Hf O Hf O O O O O O Hf Hf Hf Hf O O O O Hf O O O O O O O O O Hf O O O Zr Na O O Zr Zr Zr O O O O O Na O O Na Na", "tags": "110101100111101110000000111110101111000111001001001010011001101110010001122221121222121211112112111212122211222112112211121112211222222211112212111111111111111111", "positions_angstrom": [[8.536, 5.012, 11.532], [4.698, 4.067, 12.323], [9.562, 9.841, 6.728], [0.724, 6.929, 11.935], [8.583, 8.67, 6.12], [7.22, 4.324, 12.113], [0.305, 1.607, 11.729], [3.155, 3.699, 8.284], [9.185, 4.072, 6.024], [0.517, 5.621, 12.887], [4.154, 8.503, 10.183], [2.264, 0.903, 13.261], [7.894, 7.723, 9.95], [2.905, 9.26, 8.016], [1.45, 8.295, 9.924], [5.639, 3.637, 9.9], [2.762, 9.199, 9.661], [1.441, 1.63, 7.719], [7.373, 2.01, 6.203], [2.531, 6.176, 7.733], [7.741, 3.559, 6.654], [5.068, 5.57, 8.013], [2.299, 7.861, 5.793], [6.284, 1.317, 8.474], [1.476, 0.416, 11.953], [1.405, 3.008, 10.012], [9.34, 8.39, 10.387], [1.095, 4.175, 12.3], [6.131, 2.012, 13.213], [8.574, 0.166, 7.745], [4.343, 8.388, 14.25], [7.752, 3.458, 8.31], [5.225, 7.79, 11.195], [6.866, 2.589, 9.404], [4.928, 4.748, 10.858], [6.141, 3.574, 13.089], [7.122, 0.737, 7.218], [2.515, 6.272, 6.116], [0.587, 4.054, 7.739], [2.5, 0.056, 10.631], [3.018, 9.216, 14.524], [3.521, 5.271, 10.179], [2.121, 0.061, 5.815], [1.067, 1.28, 6.15], [7.156, 8.732, 14.89], [4.037, 5.784, 5.639], [10.129, 0.573, 5.816], [0.522, 9.576, 12.043], [3.575, 5.255, 8.568], [0.416, 9.106, 7.24], [8.172, 6.161, 10.411], [7.108, 8.424, 6.819], [8.223, 9.766, 14.199], [5.492, 5.781, 6.453], [1.964, 9.177, 6.69], [6.715, 8.433, 10.884], [4.64, 8.041, 12.685], [1.657, 3.068, 8.455], [7.347, 8.009, 8.379], [0.384, 3.162, 11.228], [5.574, 6.23, 11.028], [6.373, 9.893, 6.66], [0.422, 0.593, 15.578], [9.498, 3.882, 10.831], [0.329, 8.259, 11.089], [0.985, 2.749, 5.441], [1.237, 5.369, 5.568], [7.478, 1.862, 10.642], [6.233, 7.219, 6.187], [6.572, 4.59, 6.127], [0.334, 4.105, 6.138], [5.62, 9.328, 14.678], [7.613, 9.081, 16.399], [2.363, 8.315, 21.738], [0.6, 3.381, 23.554], [4.112, 7.201, 22.025], [5.858, 5.795, 21.54], [0.638, 1.72, 19.912], [2.569, 7.082, 17.95], [7.616, 0.574, 23.49], [5.799, 0.517, 19.442], [4.108, 3.385, 23.552], [0.606, 0.572, 23.496], [4.106, 1.95, 22.027], [9.234, 7.017, 18.047], [0.612, 7.198, 22.032], [9.239, 5.522, 19.426], [7.604, 3.384, 23.55], [4.025, 4.46, 19.066], [5.795, 9.528, 18.064], [0.588, 4.414, 19.775], [7.816, 1.743, 16.187], [9.354, 4.534, 23.127], [6.21, 4.398, 17.399], [5.836, 5.536, 19.332], [2.35, 0.538, 21.542], [9.514, 0.3, 19.459], [2.8, 9.862, 17.486], [7.64, 2.869, 17.961], [2.354, 4.533, 23.127], [2.441, 0.504, 19.364], [5.856, 3.066, 21.732], [0.49, 8.116, 18.068], [4.104, 5.825, 23.493], [0.602, 1.948, 22.025], [4.118, 8.633, 23.554], [7.578, 8.334, 18.295], [0.644, 6.936, 19.794], [5.857, 4.535, 23.121], [7.612, 8.634, 23.551], [5.862, 8.318, 21.73], [4.14, 8.416, 18.355], [7.505, 4.393, 19.587], [9.355, 5.794, 21.546], [2.328, 5.616, 19.402], [5.691, 1.904, 17.871], [9.365, 9.786, 23.123], [9.365, 8.316, 21.738], [1.317, 5.673, 14.28], [1.647, 4.726, 17.456], [9.474, 9.541, 17.774], [0.617, 8.631, 23.559], [7.732, 9.721, 19.688], [2.2, 6.137, 16.01], [0.529, 3.101, 18.29], [7.607, 1.95, 22.021], [5.865, 9.783, 23.122], [7.49, 6.919, 19.875], [4.112, 1.683, 19.913], [5.859, 0.541, 21.54], [7.603, 5.826, 23.499], [7.612, 7.201, 22.026], [4.108, 0.574, 23.495], [2.353, 3.062, 21.742], [9.36, 0.541, 21.535], [2.348, 5.79, 21.544], [0.802, 9.703, 19.437], [2.302, 2.078, 17.949], [4.151, 6.926, 19.896], [3.995, 9.682, 19.831], [0.606, 5.823, 23.504], [2.363, 9.784, 23.127], [7.595, 1.718, 19.726], [9.354, 3.068, 21.733], [9.305, 4.156, 17.839], [9.016, 0.212, 16.023], [5.438, 0.998, 11.35], [6.186, 4.353, 14.504], [9.388, 5.514, 12.842], [4.067, 3.094, 17.38], [2.38, 0.347, 15.453], [5.754, 5.712, 15.819], [9.563, 1.627, 17.933], [0.881, 7.611, 16.213], [4.128, 7.057, 15.212], [3.9, 4.74, 16.125], [6.96, 7.13, 14.836], [5.848, 1.157, 15.212], [3.643, 1.884, 15.686], [5.812, 6.974, 17.788], [8.496, 0.611, 12.138], [2.982, 3.169, 13.622]]}, "structure_after_r2SCAN": {"cell_angstrom": [10.5, 10.5, 29.0], "elements": "Si O Si O O O O O O Si O O Si O O O Si O O O Si O O O Si O O O O O Si O Si Si Si Si Si Si O O O O O Si Si O O O Si O O Si O Si Si O O Si O Si O O O O Si O O O O O Si O O O O Hf O O O O Hf O O Hf O Hf Hf O O O O O Hf O Hf O Hf O Hf Hf Hf O Hf O Hf O Hf O Hf O O Hf O O Hf O Hf O O O O O O Hf Hf Hf Hf O O O O Hf O O O O O O O O O Hf O O O Zr Na O O Zr Zr Zr O O O O O Na O O Na Na", "tags": "110101100111101110000000111110101111000111001001001010011001101110010001122221121222121211112112111212122211222112112211121112211222222211112212111111111111111111", "positions_angstrom": [[8.518, 5.033, 11.459], [4.697, 4.18, 12.307], [9.562, 9.841, 6.728], [0.666, 6.917, 11.841], [8.583, 8.67, 6.12], [7.182, 4.354, 11.987], [0.21, 1.592, 11.604], [3.155, 3.699, 8.284], [9.185, 4.072, 6.024], [0.456, 5.627, 12.807], [4.182, 8.557, 10.108], [2.248, 1.073, 13.082], [7.912, 7.763, 9.93], [2.905, 9.26, 8.016], [1.468, 8.298, 9.9], [5.612, 3.626, 9.877], [2.764, 9.218, 9.638], [1.441, 1.63, 7.719], [7.373, 2.01, 6.203], [2.531, 6.176, 7.733], [7.741, 3.559, 6.654], [5.068, 5.57, 8.013], [2.299, 7.861, 5.793], [6.284, 1.317, 8.474], [1.448, 0.47, 11.836], [1.418, 3.022, 10.011], [9.347, 8.458, 10.349], [1.021, 4.16, 12.268], [6.086, 2.069, 13.136], [8.574, 0.166, 7.745], [4.328, 8.558, 14.07], [7.752, 3.458, 8.31], [5.243, 7.818, 11.099], [6.853, 2.594, 9.396], [4.945, 4.78, 10.818], [6.138, 3.625, 13.023], [7.122, 0.737, 7.218], [2.515, 6.272, 6.116], [0.587, 4.054, 7.739], [2.477, 0.096, 10.542], [3.006, 9.398, 14.282], [3.515, 5.289, 10.173], [2.121, 0.061, 5.815], [1.067, 1.28, 6.15], [7.148, 8.855, 14.565], [4.037, 5.784, 5.639], [10.129, 0.573, 5.816], [0.561, 9.591, 12.0], [3.575, 5.255, 8.568], [0.416, 9.106, 7.24], [8.203, 6.208, 10.363], [7.108, 8.424, 6.819], [8.216, 9.879, 13.871], [5.492, 5.781, 6.453], [1.964, 9.177, 6.69], [6.736, 8.479, 10.862], [4.598, 8.044, 12.558], [1.657, 3.068, 8.455], [7.347, 8.009, 8.379], [0.333, 3.163, 11.169], [5.605, 6.268, 10.894], [6.373, 9.893, 6.66], [0.402, 0.758, 15.329], [9.478, 3.917, 10.739], [0.334, 8.282, 11.044], [0.985, 2.749, 5.441], [1.237, 5.369, 5.568], [7.495, 1.877, 10.619], [6.233, 7.219, 6.187], [6.572, 4.59, 6.127], [0.334, 4.105, 6.138], [5.618, 9.5, 14.421], [7.634, 9.179, 16.067], [2.346, 8.588, 21.431], [0.583, 3.654, 23.246], [4.095, 7.474, 21.718], [5.841, 6.067, 21.232], [0.617, 1.977, 19.62], [2.539, 7.34, 17.692], [7.599, 0.847, 23.183], [5.788, 0.744, 19.135], [4.091, 3.658, 23.245], [0.59, 0.845, 23.189], [4.089, 2.223, 21.72], [9.224, 7.262, 17.755], [0.595, 7.471, 21.725], [9.226, 5.771, 19.132], [7.587, 3.657, 23.242], [4.005, 4.723, 18.791], [5.787, 9.772, 17.732], [0.564, 4.666, 19.505], [7.795, 1.882, 15.928], [9.337, 4.807, 22.82], [6.201, 4.629, 17.177], [5.83, 5.772, 19.055], [2.333, 0.811, 21.235], [9.48, 0.57, 19.153], [2.769, 10.081, 17.207], [7.645, 3.096, 17.658], [2.337, 4.806, 22.82], [2.416, 0.749, 19.071], [5.839, 3.338, 21.425], [0.464, 8.373, 17.77], [4.088, 6.098, 23.186], [0.585, 2.22, 21.718], [4.101, 8.906, 23.246], [7.558, 8.57, 18.006], [0.625, 7.199, 19.498], [5.84, 4.808, 22.814], [7.595, 8.907, 23.244], [5.846, 8.591, 21.423], [4.133, 8.648, 18.055], [7.507, 4.644, 19.322], [9.338, 6.067, 21.239], [2.307, 5.865, 19.126], [5.693, 2.12, 17.57], [9.348, 10.059, 22.815], [9.348, 8.588, 21.431], [1.287, 5.73, 14.166], [1.634, 4.98, 17.213], [9.421, 9.789, 17.492], [0.6, 8.904, 23.252], [7.691, 9.987, 19.384], [2.205, 6.368, 15.793], [0.505, 3.355, 18.013], [7.59, 2.223, 21.714], [5.848, 10.056, 22.815], [7.472, 7.178, 19.575], [4.093, 1.955, 19.582], [5.842, 0.814, 21.232], [7.586, 6.099, 23.192], [7.595, 7.474, 21.719], [4.092, 0.847, 23.188], [2.336, 3.335, 21.434], [9.344, 0.814, 21.228], [2.331, 6.062, 21.236], [0.775, 9.968, 19.126], [2.258, 2.312, 17.663], [4.149, 7.194, 19.599], [4.002, 9.944, 19.514], [0.589, 6.096, 23.196], [2.346, 10.056, 22.82], [7.59, 1.978, 19.422], [9.337, 3.341, 21.426], [9.286, 4.409, 17.549], [8.988, 0.367, 15.692], [5.505, 0.916, 11.348], [6.273, 4.424, 14.419], [9.334, 5.504, 12.798], [4.054, 3.294, 17.148], [2.361, 0.53, 15.219], [5.738, 5.889, 15.584], [9.556, 1.892, 17.641], [0.879, 7.858, 15.924], [4.109, 7.282, 15.09], [3.891, 4.919, 15.865], [6.898, 7.265, 14.483], [5.778, 1.251, 15.135], [3.619, 2.07, 15.474], [5.805, 7.197, 17.493], [8.596, 0.496, 11.877], [2.942, 3.353, 13.533]]}, "run_times": ["melt and quench of 2 cells with the learned potential PET-MAD, 64 runs (162 atoms): 2,088 to 6,656 s each on 4 vCPUs (AMD EPYC, Intel Xeon).", "r²SCAN relaxation, 127 runs (162 atoms): 109 to 982 s each on 16 vCPUs (AMD EPYC, Intel Xeon).", "HSE06 single point, 4 runs (162 atoms): 477 to 1,001 s each on 16 vCPUs (AMD EPYC, Intel Xeon)."]}